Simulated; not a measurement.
{"formula": "Ba2NiMoO6", "space_group": "Fm-3m", "property": "barrier to an ion's migration", "of": {"ion": "Ba", "charge": 2, "mechanism": "vacancy", "path": "the easiest"}, "method": {"name": "HSE06 in a supercell, on paths from nudged elastic bands in the learned potential PET-OMat", "program": "The DFT code, with UPET 0.3.1 and ASE 3.30 for the paths", "known_error": "In our tests on 21 barriers of charged defects in insulators, nearly all of them vacancies, HSE06 missed the measured one by 0.16 eV on average and was too low in 17, where r²SCAN missed by 0.13 eV; the highest of those barriers is about 2.7 eV; none of those tests was on a magnet."}, "notes": ["The barrier is the least energy, above the lowest form of one isolated vacancy, at which the hops that were found join into an endless path. The energy to make the vacancy, its binding to other defects, and zero-point motion are left out.", "The potential's own figures and the size corrections come from structures that the learned potential PET-OMat relaxed and DFT didn't. The potential was trained on PBE, and has no notion of charge.", "Each energy has its own size correction, for the strain between the defect and its periodic copies, which the potential finds in a cell of 320 atoms. By a sum over point charges, the charge's interaction with its copies makes the barrier too high by about 0.8 eV divided by the static permittivity, which wasn't calculated.", "HSE06 samples the supercell's whole zone with one special k-point.", "Fixed settings of the search for hops, unless a run says otherwise: BFGS relaxes the defect's forms to 0.015 eV/Å or for 150 steps, whichever comes first. Each hop is first relaxed halfway along, in up to 5 of the roomiest ways past the atoms in between. Only hops that may bear on a barrier, and a few more, get a band, by one of those ways. Another way gets one only if its middle lies below that band's top, so a lower way can be missed. A band starts with 5 to 9 images between its ends, and has springs of 1 eV/Å² and the improved tangent. FIRE moves it to 0.3 eV/Å or for 25 steps, and then, with its top image climbing and looser limits for the others, to 0.04 eV/Å or for 80 steps. A band that passes a resting place is split there. A top image that hasn't settled is then moved on its own, by BFGS. A hop is given up if its ends relax to other places, if over 0.12 eV/Å is left on its top image, or if an atom jumps over 2.2 Å between images. In a larger cell BFGS relaxes each form and saddle to 0.01 eV/Å or for 110 steps, with a saddle kept from moving along its unstable mode, or along its band if none is found. It counts as lost there if its fastest atom's distance to one of its 4 nearest neighbours changes by over 0.3 Å. Any band still running 120 minutes into the search is stopped, and so is any relaxation at 180 minutes.", "Fixed settings of the denser bands in PET-OMat: up to 12 hops that still have no saddle, and may decide the easiest path or the barrier that was asked for, get such bands from two starts, and keep the lower. Those have 7 to 35 images between their ends, whatever number the run has set, and springs of 5 eV/Å². FIRE moves them whole for up to 250 steps, and only then do their top images climb, by BFGS. They are given up 220 minutes into the search, and in this potential the search's other two limits on time are 180 minutes longer than usual.", "Fixed settings of DFT's correction of a hop: it takes up to 10 quasi-Newton steps, which start from the potential's force constants and move no atom over 0.2 Å. They end once the next is predicted to change the energy by under 0.02 eV, or 0.06 after the last that is allowed, and that change is added. A saddle whose first forces reach 0.15 eV/Å (rms) is also tested by a step off it, if any step is left. HSE06 takes its own such steps after the semilocal functional's, from that one's geometry and force constants wherever it has settled the cell.", "The remaining notes are on the crystal's structure and ground state.", "In our tests on oxides of divalent Mn or Ni, the gap in r²SCAN with a U was mostly too narrow, by up to 1.8 eV.", "r²SCAN+U can choose the wrong magnetic order, or give one to a crystal that really has none."], "structure": {"cell": {"a": 8.068}, "sites": [["Ba", "8c", 0.25, 0.25, 0.25], ["Ni", "4a", 0, 0, 0], ["Mo", "4b", 0.5, 0.5, 0.5], ["O", "24e", 0.2613, 0, 0]], "relaxed_in": "r²SCAN+U (U = 2.4 eV on Ni and 2.7 eV on Mo)", "starting_structure": "a measured one from the Crystallography Open Database"}, "values": {"barrier_eV": 3.96, "path_crosses_the_crystal": "in all three directions", "hops_calculated_in_DFT": [{"between": "two Ba sites", "length_Å": 4.03, "direction": "along ⟨100⟩", "saddle_above_the_lowest_form_eV": 3.96}], "neighbours_of_the_moving_ion": {"at_the_limiting_saddle": "4 O at 2.38 Å and 2 Ni at 3.04 Å", "nearest_other_atom_there": "Mo at 3.15 Å", "nearest_O_there_had_they_not_moved": "2.02 Å", "nearest_O_when_it_is_on_its_lattice_site": "12 at 2.85 Å"}, "size_correction_in_the_barrier_eV": -0.19, "by_the_learned_potential_alone": {"barrier_eV": 4.5, "energies_along_the_limiting_hop_without_size_correction_eV": [0.0, 0.56, 1.97, 3.7, 4.69, 3.88, 2.17, 0.63, 0.01], "limiting_hop_bows_by_Å": 0.0}}, "ground_state": {"method": "r²SCAN+U", "program": "dft", "energy_above_hull_meV_per_atom": 0, "magnetic_order": "antiferromagnetic"}, "notes_on_the_results": {"notes": ["The supercell has 80 atoms and repeats every 11.4 Å, with the crystal's lattice held. The vacancy is made by removing Ba²⁺, against a uniform background charge, so no polaron goes with it. The lattice is r²SCAN+U's, and HSE06's own could give another barrier. The potential has no notion of charge, so its own energies may be those of another charge.", "For comparison, r²SCAN+U by the DFT code puts the limiting saddle 4.29 eV above the same form of the vacancy, with the same correction for the cell's size, where HSE06 has 3.96. r²SCAN+U's forces were already small for the vacancy, which it left as the potential had relaxed it.", "The supercell's net moment is 0.0 μB with the vacancy at rest, and 0.0 at the saddle. Each was started from one pattern of spins, and other states of the spins or orbitals, which weren't searched, could shift the barrier.", "On the vacancy as the potential had relaxed it, HSE06 found forces of 0.35 eV/Å (rms), and took 1 step, which moved atoms by up to 0.02 Å. On the saddle as r²SCAN+U had relaxed it, HSE06 found forces of 0.37 eV/Å (rms), and took 1 step, which moved atoms by up to 0.03 Å.", "The potential's own barrier is rough, as any over 3 eV is, since a potential learns few cells that are so squeezed. To the potential this lattice is squeezed, with a mean pressure of 4.5 GPa, which can shift its own values. PET-OMat learned the oxides and fluorides of Mo and Ni with a Hubbard U. PET-OMat takes no spins as input, and learned mostly from parallel ones.", "In the supercell the potential has 4.69 eV for the saddle that limits its own easiest path, and on the same structures, with no atom moved, a second potential, MACE-MPA-0, has 4.31 eV.", "The search follows a limited number of forms and hops, and can miss a lower path. Of 2 candidate hops, 1 was followed to a saddle. The search dropped 1 of the 2 beforehand, for lying over about 5 eV halfway or for sliding to another resting place."]}, "run_times": {"this_property": ["PBEsol+U single point (20 atoms, 16 k-points, spin-polarised): 4 s on 4 vCPUs (AMD EPYC 9R45).", "HSE06 single point, 7 runs (spin-polarised): from 19 s (20 atoms, 16 k-points) to 1.7 min (79 atoms, 1 k-point, charged cell) on 16 vCPUs, summing to 8.4 min.", "r²SCAN+U single point, 4 runs (spin-polarised): from 8 s (20 atoms, 16 k-points) to 66 s (79 atoms, 1 k-point, charged cell) on 4 vCPUs, summing to 3.3 min.", "The learned potential PET-OMat, relaxations and nudged elastic bands for a vacancy's hops, then single points of the smaller cell in MACE-MPA-0 (79 atoms, at least 1 path, minima and saddles relaxed again with 319 atoms): 2.3 min on 16 vCPUs (AMD EPYC).", "The learned potential PET-OMat, finite-difference Hessian to precondition DFT's steps, 2 runs (79 atoms): 62 to 63 s each on 4 vCPUs (AMD EPYC).", "Together these used 3.2 vCPU-hours."]}}